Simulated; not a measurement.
{"formula": "Ba2SmUO6", "space_group": "I4/m", "property": "effective masses", "method": {"name": "r²SCAN+U without spin–orbit coupling or phonons, as the bare bands' conductivity masses, averaged over each edge's carriers at 300 K", "program": "Our DFT code and BoltzTraP2 26.3.1"}, "notes": ["A carrier's mass is the harmonic mean over directions.", "The distance to the next band is the least at one k-point, among the states within 0.1 eV of the edge.", "The masses are averaged over magnetic domains.", "Real 4f levels, which are left out, can lie within the gap, and then take the place of a band edge.", "The moments are held in their order, which a real crystal may have lost at 300 K. Another order, even of nearly the same energy, can halve or double a heavy mass.", "Values are capped at 50 mₑ. A heavier mass is only rough, and the interpolation's noise can make it far too light.", "These masses can depend strongly on the U, and with the same U two codes differed by a quarter in one of our tests. Real carriers in such a crystal may hop as small polarons, which are left out.", "In reality an actinide's 5f bands are much changed by spin–orbit coupling and by correlation, which are left out, so the figures for any edge that is made of them are only a rough guide.", "The remaining notes are on the crystal's structure and ground state.", "Sm is calculated as trivalent, with its 4f electrons held in the core, so their moment and levels are left out. Its PAW file is pslibrary's, regenerated with an added f projector that was set by agreement with VASP.", "Sm's empty 4f level may really lie below the conduction band, and narrow the gap.", "The ground state's moments on uranium are the spins alone, without the orbital moments that spin–orbit coupling brings. The real moments on uranium, and their order, may be quite different, or they may vanish.", "The ground state's band edges weren't searched for again with spin–orbit coupling, so its gap with that may be too wide. VASP's runs for spin–orbit coupling didn't start from the ground state's filling of the orbitals, and with a U they may have ended in others.", "In our tests on UO₂, CeO₂ and CeF₃, the gap in r²SCAN+U was about 1 to 3 eV too narrow (against the measured gaps in Chen and Kaltsoyannis, J. Phys. Chem. C 126, 11426, 2022; Lukens et al., Chemical Science, 2023; and Itoh et al., Journal of Luminescence, 2009).", "With spin–orbit coupling a gap in r²SCAN+U is usually too narrow, so it needn't be nearer the real one than the gap without.", "The ground state's values with spin–orbit coupling are our DFT code's without it, plus the changes that VASP finds in r²SCAN+U, since our DFT code can't add it with our PAW files that hold 4f electrons in the core.", "r²SCAN+U can choose the wrong magnetic order, or give one to a crystal that really has none."], "caution": "Some of these results are doubtful; see the notes after them.", "structure": {"cell": {"a": 6.17, "c": 8.928}, "sites": [["Ba", "4d", 0, 0.5, 0.25], ["Sm", "2a", 0, 0, 0], ["U", "2b", 0, 0, 0.5], ["O", "4e", 0, 0, 0.2586], ["O", "8h", 0.2005, 0.3189, 0]], "relaxed_in": "r²SCAN+U (U = 1 eV on uranium)", "starting_structure": "a calculated one from the Alexandria database"}, "values": {"electron_mass_mₑ": 2.6, "electron_masses_by_direction_mₑ": {"in the ab plane": 2.9, "along c": 2.2}, "electron_density_of_states_mass_mₑ": 5.6, "effective_density_of_conduction_states_at_300_K_per_cm3": 3.3e+20, "distance_to_the_next_conduction_band_of_its_spin_eV": 0.06, "hole_mass_mₑ": "over 50", "hole_masses_by_direction_mₑ": {"in the ab plane": "over 50", "along c": "over 50"}, "hole_density_of_states_mass_mₑ": 35, "effective_density_of_valence_states_at_300_K_per_cm3": 5.1e+21, "distance_to_the_next_valence_band_of_its_spin_eV": 1.36}, "ground_state": {"method": "r²SCAN+U", "program": "our DFT code", "energy_above_hull_meV_per_atom": 0, "magnetic_order_without_4f_moments": "antiferromagnetic", "kind_of_order_is_decided_in_this_method": false}, "notes_on_the_results": {"notes": ["Holes: 2400 mₑ in the ab plane and 5900 along c, with a harmonic mean of 3000. Their density-of-states mass, with all bands and valleys, is 34.7 mₑ. At the edge's own wavevector, the next band of its spin lies 1.57 eV lower. Among the states within 0.1 eV of the edge, that vertical distance falls to about 1.36 eV.", "The magnetic cell is twice as large as the crystal's primitive cell. That folds the bands, so the next band can be the same one, brought from another wavevector.", "The remaining notes are on the crystal's structure and ground state.", "The magnetic order is undecided, since the lowest states are too close to rank with confidence.", "The gap depends on the order: in r²SCAN+U and on the same k-points, another state, with a net moment of 1.0 μB per formula unit, has a gap that is 0.08 eV narrower."], "on_the_method": {"known_error": "We have no test on magnets or on bands as narrow as its holes', whose masses depend strongly on the functional and the U, and whose real carriers often hop as small polarons."}}, "run_times": {"this_property": ["Our DFT code, r²SCAN+U single point with band energies, 6 runs (20 atoms, 108 k-points, spin-polarised): from 46 s (bands at 1 k-point) to 3.4 min (bands at 308 k-points) on 16 vCPUs (Intel Xeon), summing to 15 min.", "BoltzTraP2, band interpolation and Boltzmann transport (20 atoms, 20 bands, 623 irreducible k-points): 14 s on 4 vCPUs (AMD EPYC).", "Together these used 4.1 vCPU-hours."]}}